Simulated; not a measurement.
{"film": "amorphous In–La oxide (In:La = 5:1)", "defect": "an oxygen vacancy", "series": "Oxygen vacancies in amorphous In–La oxide (In:La = 5:1), from site to site", "method": "Plane-wave PAW DFT in our DFT code, at the one k-point (¼, ¼, ¼) and at the film's own fixed lattice. r²SCAN found the structures, with the middle of a smooth cutoff at 330 eV in the searches and then at 540 eV. HSE06, DD-PBE0 and HISS are single points at those structures, at 510 eV. DD-PBE0 has 1/ε∞ = 0.245 of exact exchange, by the film's calculated ε∞, and HISS is a double range-separated hybrid. An even number of electrons was relaxed without spin, and then tested for a lower magnetic state in r²SCAN, but in the hybrids only at saddles with a narrow gap. \"HSE06, relaxed\" is no single point, but has each structure converged again in HSE06. At each charge DFT relaxed starting structures about the site, and for a full shell that stayed there a learned potential proposed more. The lowest form at the site was taken, which needn't be the lowest in the cell. Where hops were searched, it then settled, step by step, into any lower minimum that it reaches with its electrons kept, either over less than 0.2 eV or, if that minimum is no hop away, by a way no higher than its lowest hop. Values are for the settled form unless they say otherwise. A vacancy lies at that O site of the perfect film which is left over when all O are matched to those by the least movement, so it can move while trapped electrons stay on some of the same metals. An ionised one often settles at another site, and its main level then includes that move. Annealing, which wasn't done, would let an ionised one find lower sites and the glass close up further about it, and so raise its levels. Where no other start held two electrons, some moved metals or an O by 1 to 3 Å to make room for them, and how fast such a form arises is unknown. A formation energy has the Fermi level at the conduction edge, counts O from ½O₂ and H from ½H₂ at rest, and has Kumagai and Oba's correction for a charge's images. A level (q/q′) is the Fermi level at which those charges tie. Levels are counted from the same method's conduction edge in the perfect cell, with its atoms at rest, so a negative one is in the gap and a positive one in the band. That edge is at Γ, from a 2×2×2 mesh. Electrons that spread over more than a quarter of the atoms are the band's, and give no value. Atoms' shares and charges, lengths and harmonic wavenumbers are r²SCAN's. A free energy adds the ideal gas and three modes for each atom that comes or goes, and no other change in the film's vibrations or edges. To see whether the glass itself had relaxed, each full shell's form was undone, with any missing O put back in the best of up to 25 holes. A form one hop away wasn't, and may include such a gain. It's the end of one of the lowest few hops, and others may end lower. A metal counts as bonded to O and to H within 2.65 and 2.45 Å for In and 3.2 and 2.9 Å for La. A bond to O is broken or made if it passes that by 0.15 Å on both sides. Coordinates are in Å from the O, the vacant site, the H or the middle of two H.", "film's_making": "The film is modelled by 6 cubic and periodic cells of 150 atoms, with no surface and no hydrogen of their own. They're fully oxidised (In at +3, La at +3), so no cation dopes them, and they have no carriers. A learned potential cooled each from a melt, at 30 K/ps from 1,900 to 700 K, at no pressure. Its cations began mixed at random, and cells so small can't show whether they would separate. r²SCAN relaxed the cells to zero pressure, though a cube keeps a shear stress, mostly of 1 to 2 GPa, and aged them: it put a vacancy (neutral, and +2) or a proton at each O, or a hydride beside each metal atom, relaxed, undid that and relaxed again, and kept forms that were over 0.04 eV lower with no O–O or metal–metal bond. A wider search can still find lower ones. A sputtered or ALD film isn't made so, and its structure may differ.", "known_errors": "A random sample of defects was repeated, across some tens of amorphous oxides of In or Sn with various other cations. At the same structures, 34 r²SCAN levels differed in VASP by 0.03 eV, and 70 formation energies by 0.05 (root mean squares; 2 and 4% of the gap). From each method's conduction edge, 136 levels lay on average 0.53 eV higher in r²SCAN than in the RPA with G₀W₀'s edge, and 0.38 higher in HSE06 (20 and 14% of G₀W₀'s gap). DD-PBE0's and HISS's differed from the RPA's by 2 and 4% of it (root mean squares), though their gaps are 19 and 23% wider. None of those was a one-electron level, or that of a hydroxyl's own search. The following tests are of the same methods in amorphous In–Ga–Zn oxides, and not in this film. At 34 sites r²SCAN's search was repeated with twice the effort and another seed. Of their 60 forms, 49 kept their energy within 0.05 eV. Seven came out lower, by up to 0.4 eV (about 30% of r²SCAN's gap), and four higher, by up to 0.75. Forms in five compositions were relaxed again in cells eight times as large, in r²SCAN at the lower cutoff and with no new search. Some bare vacancies then gave their electrons to the band, and fell by 0.4 to 1.5 eV (30% of r²SCAN's gap or more), so the small cell can hold forms that a film wouldn't. They were all three neutral ones whose filled level lay within 0.3 eV of the conduction edge, three of 13 from there to 0.7, and seven of nine at +1 within 0.6, but none of 13 deeper forms. With electrons kept at the defect, 39 levels moved by 0.05 eV (root mean square; 4% of that gap), and 81 formation energies by 0.06, but 20 others, in which more than five atoms move over 0.5 Å, by 0.18 (15%). Where the ionised vacancy barely stays at its site, how far it settles depends on the search. ", "lab_check": "Nothing that this method gives for defects in this film has been checked against measurements. Against six measured amorphous oxides with Sn or Mg, HSE06's gaps were on average 31% too narrow, and HISS's and DD-PBE0's 12 and 15% off (root mean squares). What follows is of the same method in oxides of In, Ga and Zn alone. We found no measured thermodynamic level or formation energy of this defect in an amorphous film, so those and their trends with composition are unchecked. In crystalline ZnO, each method makes the vacancy deep, with no stable +1 charge, as is observed. Its filled level's depth there was 32% (1.0 eV) less than its absorption peak's energy in HSE06, which misses our bar of 0.8 eV, and 9 to 11% less in DD-PBE0 and HISS. With no bar set, 53 neutral vacancies' filled levels in amorphous InGaZnO₄ were compared with the mean optical depths of states in two sorts of transistor, which were put down to vacancies only by comparison with DFT. On average HSE06's were 17 and 31% too shallow, DD-PBE0's 36 and 13% too deep, and HISS's within 15%. HSE06's gap of amorphous InGaZnO₄ is 21% under measured ones, and DD-PBE0's and HISS's are 8 to 9% over.", "cell": {"atoms": "In50 La10 O90", "side_Å": 12.75, "film's_density_g/cm³": 6.82}, "site": "cell 3, site 96 (In4), an O that was chosen at random, apart from its cell's others", "that_O_in_the_perfect_film": {"its_metals_(and_how_many_O_each_has)": "In at 2.13 Å (5 O), In at 2.20 Å (6 O), In at 2.21 Å (6 O), In at 2.26 Å (7 O)", "Bader_charge_e": -1.32, "electron's_potential_energy_over_the_mean_at_O_eV": 0.04, "atoms_within_3.5_Å_xyz": "O 0.00 0.00 0.00; In 1.54 1.44 0.30; In -1.56 -0.09 -1.54; In 0.08 -2.19 0.26; In -1.25 0.69 1.75; O -2.71 0.04 0.17; O 0.08 2.37 1.47; O 1.88 -1.91 -0.89; O -1.22 -1.76 1.90; O -1.41 -2.34 -1.29; O 2.77 0.77 -1.29; O 2.74 0.34 1.62; O -0.15 -0.68 -3.16; In 1.85 -0.53 -2.62; O -1.32 1.93 -2.33"}, "cell's_gap_eV": {"r²SCAN": 1.56, "HSE06": 2.43, "DD-PBE0": 3.08, "HISS": 3.25, "HSE06, relaxed": 2.51}, "calculated_static_permittivity_in_the_correction": 17.0, "charges": [{"charge": "+2", "starting_structures": "29, of which 3 went to another place or bonding", "has_settled_at_another_O_site": {"its_metals_(and_how_many_O_each_has)": "In at 2.07 Å (6 O), In at 2.21 Å (6 O), In at 2.25 Å (7 O), La at 2.45 Å (8 O)", "Bader_charge_e": -1.32, "electron's_potential_energy_over_the_mean_at_O_eV": 0.62}, "from_the_chosen_site_Å": 2.72, "film's_change": {"furthest_move": "O by 2.34 Å", "move_over_0.5_Å": "4 O", "bonds_broken": "1 In–O and 3 La–O", "bonds_made": "3 In–O and 1 La–O"}, "atoms_within_3.5_Å_xyz": "O -0.99 0.90 -1.36; In 0.99 -0.04 -1.82; O 2.31 0.11 -0.12; O -0.53 0.16 2.32; In -0.71 -1.79 1.55; In 1.51 0.72 1.85; La -1.93 1.53 0.66; O -2.37 -1.05 0.41; O 0.22 2.42 1.17; O 1.39 -1.72 1.76; O 1.16 -2.25 -1.40; In -2.07 -0.59 -2.43; In 2.67 -2.17 0.09; O -0.26 -0.88 -3.34", "formation_energy_eV": {"r²SCAN": 2.01, "HSE06": 2.09, "DD-PBE0": 2.69, "HISS": 3.05, "HSE06, relaxed": 2.15}, "of_which_the_images'_correction_in_r²SCAN_eV": 0.32, "a_lower_form_one_hop_away": {"hop": "the vacancy moves", "barrier_in_r²SCAN_eV": 0.55, "formation_energy_eV": {"r²SCAN": 1.9, "HSE06": 1.96, "DD-PBE0": 2.57, "HISS": 2.93, "HSE06, relaxed": 2.02}}, "formation_energy_at_the_chosen_site,_before_it_settles_eV": {"r²SCAN": 3.13, "HSE06": 3.15, "DD-PBE0": 3.75, "HISS": 4.05, "HSE06, relaxed": 3.21}}, {"charge": "+1", "starting_structures": "3, of which 3 gave electrons to the conduction band", "no_form": "r²SCAN found none here, and the hybrids weren't tried."}, {"charge": "0", "starting_structures": "33, of which 9 gave electrons to the conduction band", "trapped_electrons": {"of_the_highest_filled_level": "In with 4 O has 23% (and gains 0.75 e), In with 5 O has 9% (and gains 0.27 e)", "closest_of_those_metals": "In–In at 3.28 Å, against 3.92 in the perfect film"}, "film's_change": {"furthest_move": "In by 0.59 Å", "move_over_0.5_Å": "1 In"}, "atoms_within_3.5_Å_xyz": "In 1.18 1.03 0.06; In -1.46 -0.05 -1.57; In 0.07 -2.32 0.19; In -1.33 0.79 1.94; O -2.50 0.11 0.22; O 0.09 2.27 1.44; O -1.14 -1.71 1.83; O 1.84 -1.88 -0.89; O 2.59 0.30 1.54; O -1.43 -2.33 -1.32; O 2.80 0.72 -1.34; O -0.13 -0.69 -3.22; In 1.87 -0.53 -2.72; O -1.31 1.96 -2.39; O 1.23 3.05 -0.98", "trapped_electrons'_Kohn–Sham_level_eV": {"r²SCAN": -0.32, "HSE06": -0.73, "DD-PBE0": -1.35, "HISS": -1.11, "HSE06, relaxed": -0.83}, "formation_energy_eV": {"r²SCAN": 3.99, "HSE06": 3.72, "DD-PBE0": 3.74, "HISS": 4.21, "HSE06, relaxed": 3.72}}], "level_(+2/0)_from_the_conduction_edge_eV": {"r²SCAN": 0.99, "HSE06": 0.82, "DD-PBE0": 0.53, "HISS": 0.58, "HSE06, relaxed": 0.79}, "that_level_with_the_lower_forms_one_hop_away_eV": {"r²SCAN": 1.04, "HSE06": 0.88, "DD-PBE0": 0.59, "HISS": 0.64, "HSE06, relaxed": 0.85}, "stable_charge_at_the_conduction_edge,_before_any_hop": {"r²SCAN": "+2", "HSE06": "+2", "DD-PBE0": "+2", "HISS": "+2", "HSE06, relaxed": "+2"}, "those_methods_agree_on_it": true, "levels_with_every_charge_at_the_chosen_site_eV": {"(+2/0)": {"r²SCAN": 0.43, "HSE06": 0.29, "DD-PBE0": -0.01, "HISS": 0.08, "HSE06, relaxed": 0.26}}, "notes": ["At charge 0, r²SCAN's search found a way under 0.2 eV high on which it gives electrons to the conduction band."], "note_on_the_runs": "A run of rough relaxations has up to four, with the time of all and the steps of the longest.", "run_times": ["rough r²SCAN relaxations of a search, in our DFT code, 24 runs (149 to 150 atoms): 80 to 1,161 s each on 4 vCPUs (AMD EPYC, AMD EPYC 9755, Intel Xeon).", "relaxations with a learned potential, and not DFT, 2 runs (149 atoms): 5 to 6 s each on one shared H100.", "r²SCAN relaxation and single point, in our DFT code, 4 runs (149 to 150 atoms): 160 to 336 s each on 8 vCPUs (AMD EPYC, AMD EPYC 9755, Intel Xeon).", "single points in HSE06, DD-PBE0, HISS, with the search for lower states, in our DFT code, 4 runs (149 to 150 atoms): 36 to 45 s each on one H100.", "HSE06 relaxation and single point, in our DFT code, 4 runs (149 to 150 atoms): 21 to 35 s each on one H100.", "the molecule O₂ in each method, in our DFT code (2 atoms): 634 s on 8 vCPUs (Intel Xeon).", "r²SCAN force constants by finite differences, in our DFT code (150 atoms): 216 s on 8 vCPUs (AMD EPYC 9755).", "single points in r²SCAN, HSE06, DD-PBE0, HISS, with the search for lower states, in our DFT code (150 atoms): 114 s on one H100.", "single points in HSE06, with the search for lower states, in our DFT code (150 atoms): 35 s on one H100."]}